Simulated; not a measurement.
{"formula": "Li2CeBiSe4", "space_group": "P2/m", "property": "magnetic ground state among collinear orders", "method": {"name": "r²SCAN", "program": "dft", "known_error": "On compounds of Ce, Yb and the actinides in our tests, it told rightly whether a magnet has a net moment or is an antiferromagnet in 29 of 41, and gave moments to 30 of 43 that have no magnetic order. Its competing phases and elements may have used any of our builds. Put on one zero, their energies agreed within 0.13 meV per atom in nine of ten, but about one magnetic run in fifty ended in another state."}, "notes": ["The moments are spins alone, and a site's is that within a sphere whose radius is about 0.4 of its atom's shortest bond.", "r²SCAN leaves the 4f electron of trivalent Ce at the Fermi level, which can make an insulator a metal. A partly filled 4f shell has several states in r²SCAN, and a calculation can end in one that is up to 0.1 eV per atom above the lowest.", "The ground state leaves out spin–orbit coupling, which may narrow or close its gap.", "Beside the open 4f shell of trivalent Ce, Eu or Yb, the gap in r²SCAN usually opens at the 4f levels, and was 4 to 8 times too narrow in our tests on five oxides.", "The moment on Ce is the spin alone, without the orbital moment, which opposes the spin and is usually larger."], "caution": "Some of these results are doubtful; see the notes after them.", "structure": {"cell": {"a": 6.998, "b": 4.188, "c": 7.242, "beta": 110.21}, "sites": [["Li", "1a", 0, 0, 0], ["Li", "1f", 0, 0.5, 0.5], ["Ce", "1e", 0.5, 0.5, 0], ["Bi", "1g", 0.5, 0, 0.5], ["Se", "2m", 0.24, 0, 0.7438], ["Se", "2n", 0.2384, 0.5, 0.2494]], "relaxed_in": "r²SCAN", "starting_structure": "a calculated one from the Alexandria database"}, "values": {"magnetic_order": "antiferromagnetic", "kind_of_order_is_decided_in_this_method": false, "net_moment_μB_per_formula_unit": 0.0, "site_moments_μB": {"Ce": [1.02, -1.02]}, "list_of_orders": [{"order": "the ground state's order (spins opposed in all of the Ce–Ce pairs at 4.19 Å, none at 7.00 Å and none at 7.24 Å)", "energy_meV_per_magnetic_atom": -0.5}, {"order": "spins opposed in all of the Ce–Ce pairs at 4.19 Å, none at 7.00 Å and all at 7.24 Å", "energy_meV_per_magnetic_atom": -0.4}, {"order": "spins opposed in all of the Ce–Ce pairs at 4.19 Å, all at 7.00 Å and none at 7.24 Å", "energy_meV_per_magnetic_atom": -0.4}, {"order": "spins opposed in all of the Ce–Ce pairs at 4.19 Å, all at 7.00 Å and all at 7.24 Å", "energy_meV_per_magnetic_atom": -0.2}, {"order": "parallel spins", "energy_meV_per_magnetic_atom": 0}]}, "ground_state": {"method": "r²SCAN", "program": "dft", "energy_above_hull_meV_per_atom": null}, "notes_on_the_results": {"notes": ["By their coarse meshes of k-points, the list's energies can be several meV off.", "The lowest orders that were compared lie within 1 meV per magnetic atom of each other, so in this method the crystal would order only below about 10 K, if at all, unless other pairs of spins couple more strongly.", "The magnetic order is undecided, since the lowest states are too close to rank with confidence. One of them has a net moment of 1.0 μB per formula unit, and the values are for another. Spins are opposed in all of the Ce–Ce pairs at 4.19 Å. The spins form alternating (010) layers, 4.2 Å apart.", "This is the lowest state found from nine collinear starts. The list's distances and energies, per Ce, are from rougher runs with fewer k-points, on the structure relaxed from parallel spins. With the full k-points, and relaxed only where that promised a gain, this state lies 0.5 meV per Ce below parallel spins. Relaxing this order promised next to no gain, so its structure is the one to which the parallel start relaxed. The list leaves out further states, from −0.2 up.", "The f electrons can settle in several states here, and a plain start needn't reach the lowest. So after a first relaxation and search of the magnetic orders, the DFT code searched for it, on coarse settings and with no symmetry imposed. The r²SCAN structure and order were then found again, starting from that search's orbitals. A lower state may still exist, as in a larger cell. The starts and orders that this record tells of are the second search's. Each search of the orbitals was also tried with a negligible U, of 10⁻⁶ eV, which can change where it ends. The crystal isn't compared with competing phases, since their orbitals weren't searched in that way. The ground state wasn't run with spin–orbit coupling, since such a run can't be started from chosen orbitals here."]}}